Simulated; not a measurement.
{"formula": "Pd6Ga2As", "space_group": "P-62m", "property": "electric field gradients and quadrupole couplings", "method": {"name": "r²SCAN", "program": "dft", "known_error": "In our tests on 74 crystals, 83 quadrupole couplings of various elements lay typically 10% from the measured ones, and within 25% four times in five, though small ones can be far off."}, "caution": "Some of these results are doubtful; see the notes after them.", "values": {"sites": null}, "structure": {"cell": {"a": 6.738, "c": 3.446}, "sites": [["Pd", "3f", 0.2654, 0, 0], ["Pd", "3g", 0.6015, 0, 0.5], ["Ga", "2c", "1/3", "2/3", 0], ["As", "1b", 0, 0, 0.5]], "relaxed_in": "r²SCAN", "starting_structure": "a calculated one from the Alexandria database"}, "ground_state": {"method": "r²SCAN", "program": "dft", "energy_above_hull_meV_per_atom": 7, "magnetic_order": "none"}, "notes_on_the_results": {"notes": ["The gradients are for atoms at rest. Vzz is the tensor's principal value of largest size, in 10²¹ V/m², and η its asymmetry. C_Q is the size of eQVzz/h, for ⁷⁵As, which has spin 3/2 and Q = +311 mb (Stone, IAEA, INDC(NDS)-0833, 2021). A site's number counts its element's sites in the structure's order. None is given as a value, since a gradient at As didn't settle.", "The gradient at As didn't settle, since its Vzz of about +0.16 changes by 0.14 on a coarser mesh of k-points.", "Vzz at other sites: Pd1 −1.91, Pd2 +2.41, Ga +6.38. Vzz at Pd is unsure, since it's what is left of large parts that cancel, on which our codes have disagreed.", "At another element's site that isn't called unsure, a coarser mesh of k-points may change the gradient by up to a quarter, or by 0.04 × 10²¹ V/m² where it is small."]}, "run_times": {"this_property": ["r²SCAN single point with electric field gradients (9 atoms, 3,456 k-points): 30 s on 16 vCPUs (AMD EPYC).", "r²SCAN single point with electric field gradients (9 atoms, 1,800 k-points): 64 s on 4 vCPUs (AMD EPYC).", "Together these used 12 vCPU-minutes."]}}